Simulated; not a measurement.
{"formula": "MgGaCrO4", "space_group": "P4_122", "property": "magnetic ground state among collinear orders", "method": {"name": "r²SCAN+U (U = 1 eV on Cr)", "program": "dft", "known_error": "On oxides and halides with a U in our tests, it told rightly whether a magnet has a net moment or is an antiferromagnet in 158 of 184, missed measured ordered moments by 0.3 μB on average, and gave an order to 10 of 11 that really have none. Its competing phases and elements may have used one too. Put on one zero, their energies agreed within 0.13 meV per atom in nine of ten, but about one magnetic run in fifty ended in another state."}, "notes": ["The moments are spins alone, and a site's is that within a sphere whose radius is about 0.4 of its atom's shortest bond.", "In our tests on oxides, the gap in r²SCAN with a U missed measured ones by 0.5 eV on average, and was about as often too wide as too narrow."], "caution": "Some of these results are doubtful; see the notes after them.", "structure": {"cell": {"a": 5.855, "c": 8.26}, "sites": [["Mg", "4a", 0, 0.2472, 0], ["Ga", "4c", 0.2501, 0.2501, 0.375], ["Cr", "4b", 0.5, 0.2489, 0], ["O", "8d", 0.0127, 0.2578, 0.7511], ["O", "8d", 0.2566, 0.4898, 0.9912]], "relaxed_in": "r²SCAN+U (U = 1 eV on Cr)", "starting_structure": "a calculated one from the Open Quantum Materials Database"}, "values": {"magnetic_order": "antiferromagnetic", "kind_of_order_is_decided_in_this_method": true, "net_moment_μB_per_formula_unit": 0.0, "site_moments_μB": {"Cr": [2.42, -2.42]}, "list_of_orders": [{"order": "the ground state's order (spins opposed in all of the Cr–Cr pairs at 2.95 Å, all at 5.04 Å and none at 5.06 Å)", "energy_meV_per_magnetic_atom": -14.5}, {"order": "spins opposed in all of the Cr–Cr pairs at 2.95 Å, none at 5.04 Å and all at 5.06 Å", "energy_meV_per_magnetic_atom": -13.2}, {"order": "spins opposed in half of the Cr–Cr pairs at 2.95 Å, none at 5.04 Å and half at 5.06 Å", "energy_meV_per_magnetic_atom": -8.3}, {"order": "spins opposed in half of the Cr–Cr pairs at 2.95 Å, all at 5.04 Å and half at 5.06 Å", "energy_meV_per_magnetic_atom": -6.7}, {"order": "parallel spins", "energy_meV_per_magnetic_atom": 0}]}, "ground_state": {"method": "r²SCAN+U", "program": "dft", "energy_above_hull_meV_per_atom": 0}, "notes_on_the_results": {"notes": ["By their coarse meshes of k-points, the list's energies can be several meV off.", "Spins are opposed in all of the Cr–Cr pairs at 2.93 Å.", "This is the lowest state found from eight collinear starts. The list's distances and energies, per Cr, are from rougher runs with fewer k-points, on the structure relaxed from parallel spins. With the two compared states relaxed and with the full k-points, this state lies 16.8 meV per Cr below parallel spins. The list leaves out further states, from −6.7 up."]}}